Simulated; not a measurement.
{"property": "segregation of a dopant, solute or vacancy to a planar fault", "host": "Al", "host_structure": "fcc", "fault": "intrinsic stacking fault on (1 1 1)", "guest": "W on a site of Al", "series": ["Guests on sites of Al at the intrinsic stacking fault on (1 1 1) in fcc Al"], "definition": "A segregation energy is that of the cell with the guest at a site, less that with it at the reference, 12.7 Å from the fault's middle. A negative one means that the fault binds the guest.", "method": "r²SCAN in VASP 6.6.1, with plane waves and PAW, in a fixed periodic cell of 132 sites, in which the faults lie 25 Å apart and the guest 9.8 Å from its images. The learned potential PET-MAD, which knows no charge, relaxed 15 starts, with the guest or its neighbours pushed off each site. r²SCAN relaxed every atom, from each ideal site, with no shake to break a start's symmetry. It took the PAW files Al and W_sv_GW, and our own optimiser moved the atoms. Any Bader charges are critic2's, on VASP's grid, and any moments are within the PAW spheres. The plane waves had a cutoff of 400 eV, with Gaussian smearing of 0.2 eV, and energies are taken to zero width. It was relaxed on 4×4×1 k-points, and its energy is on 10×10×3. Each final structure was run with and without spin, on the coarser mesh, and the lower state kept. PBEsol and RPBE repeated the main sites as single points on r²SCAN's structures, at 400 and 400 eV. The structures were scaled by 1.007 for PBEsol and 1.018 for RPBE, which brings the pure host to that functional's own volume. There is no spin–orbit coupling, and no vibration or temperature. Neighbours are listed out to 3.44 Å, or to 1.22 times the nearest one's distance if that is more. The clean fault's and the perfect crystal's values are from smaller cells, with their own meshes and cutoffs.", "known_errors": "No segregation energy has been checked directly. The changes that they imply in an intrinsic fault's energy missed their check against four measured alloys of Cu and Ag, with 5 to 10% of solute: all fell, as measured, but the median error was 75% (8 mJ/m²), and the three of Cu fell too far. Wider or longer cells, or denser k-meshes, moved the energies of ten substitutional solutes in nonmagnetic elemental metals by 0.005 eV (5%) on average, and at most by 0.02. Larger cells weren't tried in compounds. A search with three times the starts and no symmetry changed one of 13 cases drawn at random, none of them an interstitial, by over 0.01 eV. That was Ni in TiN, by 0.06, which can leave its site in several directions. A metal's expansion is an estimate, corrected by the finer mesh's stress and a guessed stiffness, and can differ by 0.05 Å from its relaxed structure's. Any checks and tests that are quoted were made in another program, our DFT code, on like cells. On six nonmagnetic solutes in metals, the two programs' segregation energies differed on average by 0.005 eV (6%) in r²SCAN, and 0.006 (9%) in PBEsol and RPBE.", "doubts": ["Some of these results are doubtful; see the notes after them."], "segregation_energy_on_the_site_nearest_the_fault's_middle_eV": {"r2SCAN": -0.029, "PBEsol": 0.022, "RPBE": 0.026}, "agreement": "The methods disagree on the sign. They span 0.055, or 214% of their mean size.", "lowest_site_near_the_fault": {"height_ang": -5.78, "segregation_energy_eV": {"r2SCAN": -0.06, "PBEsol": -0.066, "RPBE": -0.067}}, "sites": [{"height_ang": -1.17, "segregation_energy_eV": {"r2SCAN": -0.029, "PBEsol": 0.022, "RPBE": 0.026}, "r2SCAN": {"without_the_guest": {"stacking": "hexagonal", "neighbours_ang": "6 Al at 2.821, 3 Al at 2.832, 3 Al at 2.846"}, "neighbours_ang": "3 Al at 2.780, 9 Al at 2.786", "move_off_the_site_ang": 0.03, "bader_charge_e": -3.5, "segregation_on_the_coarser_mesh_eV": -0.03}}, {"height_ang": -3.48, "segregation_energy_eV": {"r2SCAN": 0.064, "PBEsol": 0.108, "RPBE": 0.111}, "r2SCAN": {"without_the_guest": {"stacking": "cubic", "neighbours_ang": "3 Al at 2.816, 6 Al at 2.821, 3 Al at 2.832"}, "neighbours_ang": "3 Al at 2.762, 6 Al at 2.784, 3 Al at 2.798", "move_off_the_site_ang": 0.06, "bader_charge_e": -3.6, "segregation_on_the_coarser_mesh_eV": 0.081}}, {"height_ang": -5.78, "segregation_energy_eV": {"r2SCAN": -0.06, "PBEsol": -0.066, "RPBE": -0.067}, "r2SCAN": {"without_the_guest": {"stacking": "cubic", "neighbours_ang": "3 Al at 2.816, 9 Al at 2.821"}, "neighbours_ang": "3 Al at 2.757, 6 Al at 2.776, 3 Al at 2.783", "move_off_the_site_ang": 0.03, "bader_charge_e": -3.8, "segregation_on_the_coarser_mesh_eV": -0.037}}, {"height_ang": -10.39, "segregation_energy_eV": {"r2SCAN": -0.081}, "r2SCAN": {"without_the_guest": {"stacking": "cubic", "neighbours_ang": "12 Al at 2.822"}, "neighbours_ang": "6 Al at 2.772, 6 Al at 2.779", "move_off_the_site_ang": 0.0, "bader_charge_e": -3.8, "segregation_on_the_coarser_mesh_eV": -0.079}}, {"height_ang": -12.69, "role": "the reference", "stands_at_eV": 0.0, "r2SCAN": {"without_the_guest": {"stacking": "cubic", "neighbours_ang": "12 Al at 2.822"}, "neighbours_ang": "6 Al at 2.773, 6 Al at 2.779", "move_off_the_site_ang": 0.0, "bader_charge_e": -3.7}}], "change_in_the_fault's_energy_for_each_percent_of_those_sites_mJ_per_m2": {"about": "It's an estimate for dilute guests spread at random, with no segregation. One part sums the energies on the 6 atomic planes of Al nearest the fault, and is uncertain by about 11.3, from the reference alone. The other is from the clean fault's energies in our DFT code under biaxial strains of ±2%, as each per cent changes the lattice by −0.065%, taken as alike along all axes.", "r2SCAN": -1.1, "its_parts": {"from_the_sites": -1.2, "from_the_lattice": 0.0}}, "relaxation_volume_at_the_reference_from_the_cell's_pressure_r2SCAN_ang3": -3.1, "clean_fault_r2SCAN": {"energy_mJ_per_m2": 161, "expansion_along_the_normal_ang": 0.05, "volume_for_each_site_ang3": 15.9}, "perfect_crystal_r2SCAN": {"space_group": "Fm-3m (225)", "unstrained_cell_to_which_the_indices_refer": {"a_ang": 3.989, "b_ang": 3.989, "c_ang": 3.989, "alpha": 90.0, "beta": 90.0, "gamma": 90.0}, "bulk_modulus_at_fixed_shape_and_sites_GPa": 93}, "structures_r2SCAN": {"about": "The atoms are those nearest the guest, in Å from it, with z along the fault's normal.", "cell_ang": [[8.462, -4.885, 0.0], [0.0, 9.771, 0.0], [0.0, 0.0, 25.387]], "at_a_height_of_-1.17_ang": ["W 0.000 0.000 0.000", "Al 1.402 0.810 2.260", "Al 0.000 -1.619 2.260", "Al -1.402 0.810 2.260", "Al 1.388 0.801 -2.277", "Al 0.000 -1.603 -2.277", "Al -1.388 0.801 -2.277", "Al 1.370 2.427 -0.031", "Al 2.787 -0.027 -0.031", "Al -1.417 -2.400 -0.031", "Al 1.417 -2.400 -0.031", "Al -2.787 -0.027 -0.031", "Al -1.370 2.427 -0.031", "Al -2.884 -1.665 2.312", "Al 2.884 -1.665 2.312", "Al 0.000 3.330 2.312", "Al -2.878 -1.662 -2.354", "Al 2.878 -1.662 -2.354", "Al 0.000 3.323 -2.354", "Al 0.000 0.000 4.599", "Al 2.791 3.245 2.273", "Al 4.206 0.795 2.273", "Al -1.415 -4.040 2.273", "Al 1.415 -4.040 2.273", "Al -4.206 0.795 2.273", "Al -2.791 3.245 2.273", "Al 2.784 3.242 -2.334", "Al 4.200 0.790 -2.334", "Al -1.416 -4.032 -2.334", "Al 1.416 -4.032 -2.334"], "at_the_reference": ["W 0.000 0.000 0.000", "Al 1.390 0.803 -2.261", "Al -1.390 -0.803 2.261", "Al 1.390 -0.803 2.261", "Al 0.000 -1.606 -2.261", "Al 0.000 1.606 2.261", "Al -1.390 0.803 -2.261", "Al 1.390 2.407 0.000", "Al 2.779 0.000 0.000", "Al -1.390 -2.407 0.000", "Al 1.390 -2.407 0.000", "Al -2.779 0.000 0.000", "Al -1.390 2.407 0.000", "Al 2.871 1.658 2.313", "Al -2.871 -1.658 -2.313", "Al 0.000 -3.315 2.313", "Al 2.871 -1.658 -2.313", "Al -2.871 1.658 2.313", "Al 0.000 3.315 -2.313", "Al -4.199 -0.792 2.298", "Al 2.786 3.240 -2.298", "Al -2.786 -3.240 2.298", "Al 4.199 0.792 -2.298", "Al -1.413 -4.033 -2.298", "Al 2.786 -3.240 2.298", "Al 1.413 -4.033 -2.298", "Al 4.199 -0.792 2.298", "Al -4.199 0.792 -2.298", "Al -1.413 4.033 2.298", "Al -2.786 3.240 -2.298"]}, "notes_on_the_results": {"doubts": ["A relaxation ended before it had converged.", "The two farthest sites differ by 0.081 eV, or 127% of the largest energy near the fault, so the reference is that uncertain."]}, "run_times": ["r²SCAN relaxation of the perfect crystal, in VASP (1 atoms): 258 s on 16 vCPUs (AMD EPYC).", "r²SCAN relaxation of a fault, with single points of it and of the perfect crystal, in VASP (11 atoms): 968 s on 32 vCPUs (AMD EPYC).", "a search of a guest's sites and forms on the learned potential PET-MAD (132 atoms): 56 s on 16 vCPUs (AMD EPYC).", "r²SCAN runs of the wide cell without a guest, in VASP, 2 runs (132 atoms): 3,981 to 4,060 s each on 32 vCPUs (AMD EPYC).", "r²SCAN relaxation and single point of a guest at one site, in VASP, 5 runs (132 atoms): 4,449 to 20,838 s each on 32 vCPUs (AMD EPYC).", "PBEsol search for the perfect crystal's volume, in VASP (1 atoms): 50 s on 16 vCPUs (AMD EPYC).", "PBEsol single points on r²SCAN's structures, in VASP, 4 runs (132 atoms): 2,673 to 5,751 s each on 32 vCPUs (AMD EPYC).", "RPBE search for the perfect crystal's volume, in VASP (1 atoms): 55 s on 16 vCPUs (AMD EPYC).", "RPBE single points on r²SCAN's structures, in VASP, 4 runs (132 atoms): 3,185 to 3,920 s each on 32 vCPUs (AMD EPYC, Intel Xeon)."]}